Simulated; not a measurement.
{"formula": "Y2Ge", "space_group": "P-62m", "property": "orbital make-up of the electronic states", "method": {"name": "r²SCAN, with Löwdin's projections of the states", "program": "our DFT code", "known_error": "In our tests on 61 crystals, our DFT code and VASP agreed within 0.05 eV on a centre and 1 point on a share nine times in ten, but another choice of orbitals often changes a share by 10 to 60% of itself, and typically moves a centre by 0.1 eV, or by 0.3 for an early metal's d and 0.7 for a metal's p."}, "notes": ["Our DFT code projects the states on free atoms' orbitals, made orthogonal by Löwdin's method, and our own script averages over energy, so counts and shares are approximate.", "A shell's centre is the mean energy of the middle 80% of its filled states, over all its element's atoms, and its marks are the means around their 10% and 90% points. Its count includes its share of the bonds, so a formally empty shell has one too.", "Energies are from the Fermi level, and states are counted down to −17 eV. A shell may have gaps between its marks, so its centre is a mean and needn't be a level. Weight in a distant band can pull a mark far out, and the centre too.", "Densities of states are of both spins, and are converged to about 5%, except beside narrow peaks and in dips. Those at the Fermi level are averaged over about 0.1 eV, so beside a steep edge they take in its tail.", "The rest of the states lies in shells that aren't named, such as most elements' outer s, or in no orbital, as between the atoms. Most metals' empty p shells aren't projected on, so their neighbours' counts and shares take in part of that weight.", "The d shell of Y is wide enough to take in part of the neighbours' states, so its weight in the filled states and at the Fermi level can be too high.", "The remaining notes are on the crystal's structure and ground state.", "r²SCAN can give a metal moments that are too large, or that the real one lacks, and can choose the wrong order."], "structure": {"cell": {"a": 7.931, "c": 4.27}, "sites": [["Y", "3f", 0.4097, 0, 0], ["Y", "3g", 0.7452, 0, 0.5], ["Ge", "1a", 0, 0, 0], ["Ge", "2d", "1/3", "2/3", 0.5]], "relaxed_in": "r²SCAN", "starting_structure": "a calculated one from the Open Quantum Materials Database"}, "values": {"filled_shells": {"Y 4d": {"electrons_per_atom": 2.0, "centre_eV": -1.75, "lower_mark_eV": -5.5, "upper_mark_eV": -0.4}, "Ge 4s": {"electrons_per_atom": 1.4, "centre_eV": -8.41, "lower_mark_eV": -8.9, "upper_mark_eV": -7.3}, "Ge 4p": {"electrons_per_atom": 3.2, "centre_eV": -2.22, "lower_mark_eV": -3.6, "upper_mark_eV": -1.2}}, "states_at_the_fermi_level_per_eV_per_atom": 0.32, "mean_states_per_eV_per_atom_in_ranges_from_the_fermi_level": {"−1.5 to 0 eV": 0.57, "−0.3 to 0 eV": 0.36, "0 to 0.3 eV": 0.47, "0 to 1.5 eV": 0.79}, "shares_at_the_fermi_level_percent": {"Y 4d": 80, "Ge 4p": 13, "Ge 4s": 1, "the rest": 6}, "states_at_the_fermi_level_per_eV_per_atom_of_its_element": {"Y 4d": 0.39, "Ge 4s": 0.01, "Ge 4p": 0.13}}, "ground_state": {"method": "r²SCAN", "program": "our DFT code", "energy_above_hull_meV_per_atom": 38, "magnetic_order": "ferromagnetic"}, "notes_on_the_results": {"notes": ["Within 1.5 eV of the Fermi level the density of states, per eV and atom and averaged over about 0.1 eV, is highest (1.06) at +1.05 eV. Within 1.5 eV of the Fermi level it is lowest (0.32) at the Fermi level."]}, "run_times": {"this_property": ["Our DFT code, r²SCAN single point with density of states (9 atoms, 200 k-points, 1,500-point k-mesh for the density of states, spin-polarised): 57 s on 16 vCPUs (AMD EPYC)."]}}